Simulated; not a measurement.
{"formula": "Ag2Ga2Te3Se", "space_group": "C2", "property": "point defect", "of": {"defect": "Tb on Ag's site"}, "method": {"name": "HSE06 supercell at one k-point, with the atoms held where r²SCAN+rVV10 left them after a search in PBEsol, and corrected for its size, with the 4f electrons of Tb held in the core, as many as Tb³⁺ has", "program": "VASP 6.6.1, with our DFT code for the band gap and the permittivities, and pydefect 0.10.1 for the correction", "known_error": "This sort of defect wasn't checked systematically, but donors' levels deeper than 0.1 eV were 0.3 eV from measured ones on average, and anion vacancies' 0.5 eV; any level at which the 4f shell of Tb gains or loses an electron is missing, and so is any charge that needs one."}, "notes": ["Charges from +2 to 0 were calculated, in a supercell of 48 atoms whose images lie 11.6 Å apart. There, at one mean-value k-point, away from Γ, VASP relaxed 13 defect structures with PBEsol, and then, with r²SCAN+rVV10, the best at each charge that the defect held. A relaxation stops, often at its first step in the second functional, once it is predicted to gain under 4 meV more in the first or 8 meV in the second, and that gain is counted. One that runs out of steps may have up to 50 meV left. The size correction (after Kumagai and Oba) uses a static permittivity of 11.6 to 12.0 by axis.", "Only the nearest neighbours are listed, so longer bonds may be left out.", "The remaining notes are on the crystal's structure and ground state.", "r²SCAN+rVV10 puts Cu's and Ag's filled d levels too high, so such a compound's gap is typically 0.6 to 1.1 eV too narrow, and can close.", "With spin–orbit coupling a gap in r²SCAN+rVV10 is usually too narrow, so it needn't be nearer the real one than the gap without."], "caution": "Some of these results are doubtful; see the notes after them.", "values": {"host_band_gap_eV": 1.26, "stable_charges": [2, 0], "further_charges_may_be_stable": true, "transition_levels": [{"charges": "+2/0", "above_valence_band_eV": 1.02, "below_conduction_band_eV": 0.23}]}, "structure": {"cell": {"a": 13.197, "b": 6.291, "c": 6.198, "beta": 117.02}, "sites": [["Ag", "4c", 0.1179, 0, 0.857], ["Ga", "4c", 0.1218, 0.4778, 0.3822], ["Te", "2a", 0, 0.7118, 0], ["Te", "4c", 0.2499, 0.7345, 0.7341], ["Se", "2b", 0, 0.2663, 0.5]], "relaxed_in": "r²SCAN+rVV10", "starting_structure": "a calculated one from the Open Quantum Materials Database"}, "ground_state": {"method": "r²SCAN+rVV10", "program": "our DFT code", "energy_above_hull_meV_per_atom": 9, "magnetic_order": "none"}, "notes_on_the_results": {"notes": ["VASP then ran HSE06 on three of the defect's structures and on the perfect cell, with the atoms held. Those are the states that were stable in r²SCAN or might become so, and the hybrid hasn't tested any other charge. The valence-band top is the perfect cell's highest level, moved by r²SCAN's step from its k-point to the true top, and the gap of 1.3 eV is HSE06's by our DFT code. These values leave out spin–orbit coupling, which narrows the ground state's gap by 0.14 eV.", "As the Fermi level rises through the gap, the defect's charge goes from +2 to 0. (+2/0) lies 1.02 eV above the valence-band top and 0.23 eV below the conduction-band bottom. It takes more than one electron at once, but there the charge +1 lies 0.04 eV higher, so near that a negative U isn't shown. No negative state was found to be stable in the gap.", "Counting from the valence-band top, the study from r²SCAN+rVV10's energies, in the same gap, has (+2/0) at 0.96 eV.", "At a charge of +2, it has 1 Se at 2.73 Å and 3 Te at 2.97 to 3.08 Å, where Ag had 1 Se at 2.65 Å and 3 Te at 2.76 to 2.78 Å, and lies 0.7 Å off the site. At a charge of 0, it has 1 Se at 2.75 Å, 5 Te at 2.97 to 3.31 Å and 1 Ag at 3.34 Å, where Ag had 1 Se at 2.65 Å and 3 Te at 2.76 to 2.78 Å, and lies 1.6 Å off the site.", "The 4f electrons of Tb are held in the core, so any band edge, level or trapping that they would bring is left out. No run was made at a negative charge, since the search stops where PBEsol shows no level of the defect's own for more electrons, so such a state isn't ruled out."]}, "run_times": {"this_property": ["Our DFT code, r²SCAN single point, 2 runs (8 atoms): 12 s (48 k-points) and 27 s (180 k-points) on 4 vCPUs (AMD EPYC).", "Our DFT code, r²SCAN single point with band energies (8 atoms, 120 k-points, bands at 157 k-points): 16 s on 16 vCPUs (AMD EPYC).", "Our DFT code, r²SCAN single point with band energies, 2 runs (8 atoms): 22 s (120 k-points, bands at 5 k-points) and 23 s (75 k-points, bands at 4 k-points) on 4 vCPUs (AMD EPYC).", "Our DFT code, HSE06 single point with band energies (8 atoms, 75 k-points, bands at 1 k-point): 2.2 min on 16 vCPUs (AMD EPYC).", "Our DFT code, HSE06 single point (8 atoms, 75 k-points): 2.1 min on 16 vCPUs (AMD EPYC).", "Our DFT code, r²SCAN DFPT Γ-point phonons, permittivity and Born charges with their ground state (8 atoms, 180 k-points, further k-points of its own for the field's response): 4.6 min on 16 vCPUs (AMD EPYC).", "pydefect, finite-size charge corrections, 14 runs: 2 to 3 s each on 4 vCPUs, summing to 36 s.", "Its runs, timed or not, include those on the perfect crystal, and the semilocal search for the defect's structures."]}}